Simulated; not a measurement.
{"formula": "Ti8CoAu3", "space_group": "P4/mmm", "property": "electric field gradients and quadrupole couplings", "method": {"name": "r²SCAN", "program": "dft", "known_error": "These runs use the DFT code's usual PAW data, as the ground state did."}, "notes": ["The gradients are for atoms at rest. Vzz is the tensor's principal value of largest size. A coupling is the size of eQVzz/h, for the isotope's tabulated quadrupole moment Q (Stone, IAEA, INDC(NDS)-0833, 2021). A site's number counts its element's sites in the structure's order.", "Spin–orbit coupling is left out, which can move the gradients at and beside Au. In our tests it moved some heavy elements' by next to nothing, and Bi's in Bi₂Se₃ by over half.", "The gradients are those of the magnetic state, whose order, uneven filling of the orbitals or slight distortion can give a site a gradient or an asymmetry that the structure's symmetry forbids. Where it makes a site's atoms differ, the largest is given. An NQR line leaves out the hyperfine field of that order, which would split it.", "The remaining notes are on the crystal's structure and ground state.", "r²SCAN puts the magnetic metals Cr, Fe and Co too low in energy beside many of their compounds, so one that has been made can seem unstable, most of all where that element is among its competing phases.", "r²SCAN can give a metal moments that are too large, or that the real one lacks, and can choose the wrong order."], "caution": "Some of these results are doubtful; see the notes after them.", "values": {"sites": {"Ti1": {"Vzz_1e21_V_per_m2": 1.02, "asymmetry": 0.0, "isotope": "49Ti", "quadrupole_coupling_size_MHz": 6.08, "highest_NQR_line_MHz": 1.3}, "Ti2": {"Vzz_1e21_V_per_m2": 0.6, "asymmetry": 0.0, "isotope": "49Ti", "quadrupole_coupling_size_MHz": 3.56, "highest_NQR_line_MHz": 0.762}, "Ti3": {"Vzz_1e21_V_per_m2": 0.99, "asymmetry": 0.0, "isotope": "49Ti", "quadrupole_coupling_size_MHz": 5.9, "highest_NQR_line_MHz": 1.27}, "Ti4": {"Vzz_1e21_V_per_m2": 0.62, "asymmetry": 0.0, "isotope": "49Ti", "quadrupole_coupling_size_MHz": 3.72, "highest_NQR_line_MHz": 0.797}, "Co": {"Vzz_1e21_V_per_m2": -1.3, "asymmetry": 0.0, "isotope": "59Co", "quadrupole_coupling_size_MHz": 13.2, "highest_NQR_line_MHz": 2.82}, "Au1": {"Vzz_1e21_V_per_m2": -18.0, "asymmetry": 0.0, "Vzz_axis": "along c", "isotope": "197Au", "quadrupole_coupling_size_MHz": 238, "highest_NQR_line_MHz": 119}, "Au2": {"Vzz_1e21_V_per_m2": -18.3, "asymmetry": 0.0, "Vzz_axis": "along c", "isotope": "197Au", "quadrupole_coupling_size_MHz": 242, "highest_NQR_line_MHz": 121}}}, "structure": {"cell": {"a": 3.001, "c": 21.764}, "sites": [["Ti", "2g", 0, 0, 0.1535], ["Ti", "2g", 0, 0, 0.3279], ["Ti", "2h", 0.5, 0.5, 0.0687], ["Ti", "2h", 0.5, 0.5, 0.413], ["Co", "1a", 0, 0, 0], ["Au", "1b", 0, 0, 0.5], ["Au", "2h", 0.5, 0.5, 0.2413]], "relaxed_in": "r²SCAN", "starting_structure": "a guess, made by putting other elements into a structure that a learned potential had relaxed, and scaling its cell"}, "ground_state": {"method": "r²SCAN", "program": "dft", "energy_above_hull_meV_per_atom": 62, "magnetic_order": "antiferromagnetic", "kind_of_order_is_decided_in_this_method": false}, "notes_on_the_results": {"notes": ["By Löwdin's projections in the DFT code, Au1's d orbitals hold 9.60 electrons, and dxy + dx²−y² − (dxz + dyz)/2 − dz² is 0.00, with z along the axis of Vzz; Au2's d orbitals hold 9.60 electrons, and dxy + dx²−y² − (dxz + dyz)/2 − dz² is 0.00, with z along the axis of Vzz. These counts move charge from anions to cations, so they compare only between sites with like neighbours, and to about 0.03 electron. A positive imbalance makes Vzz more positive, but uneven p orbitals, which aren't counted, often outweigh it.", "The gradient at Au1 and Au2 is less sure than the known error says. Those of linear gold(I) were 11 to 38% too small, and those of square-planar gold(III) up to 1.9 mm/s off, most of all where the measured one is near zero.", "At Ti1, Ti2, Ti3, Ti4 and Co, a coarser mesh of k-points may change the gradient by up to a quarter, or by 0.04 × 10²¹ V/m² where it is small.", "The remaining notes are on the crystal's structure and ground state.", "The magnetic order is undecided, since the lowest states are too close to rank with confidence."]}, "run_times": {"this_property": ["r²SCAN single point with electric field gradients (24 atoms, 450 k-points, spin-polarised): 8.2 min on 16 vCPUs (Intel Xeon).", "r²SCAN single point with electric field gradients on a coarser k-mesh as a check (24 atoms, 256 k-points, spin-polarised): 2.1 min on 16 vCPUs (Intel Xeon).", "r²SCAN single point (24 atoms, 256 k-points, spin-polarised): 46 s on 16 vCPUs (AMD EPYC).", "Together these used 3.0 vCPU-hours."]}}